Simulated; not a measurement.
{"conductor": "Cu (fcc)", "boundary": "Σ13 (431)[-111] symmetric tilt boundary", "disorientation_deg": 27.8, "guest": "Cl", "series": ["The resistance that guests add to the Σ13 (431)[-111] symmetric tilt boundary of Cu (fcc)", "The resistance that Cl adds to conductors' grain boundaries"], "method": "Landauer transmission at zero bias between two semi-infinite perfect crystals, from plane-wave PAW DFT in our DFT code, in r²SCAN, PBEsol and LAK (the meta-GGA of Lebeda, Aschebrock and Kümmel), all on one structure. The junction's potential comes from a slab of 138 atoms, with about 15 Å or more of each crystal, k-points that span 38 Å or more, a Gaussian smearing of 0.1 eV and no search for lower electronic states. Each crystal's potential comes from a bulk run of its own. The plane waves fade out smoothly around 450 eV in r²SCAN, 390 eV in PBEsol and 570 eV in LAK. The conductance per area, G, is averaged over the electrons' energies at 300 K, with the atoms at rest, and is summed over 346 inequivalent k-points in r²SCAN, which the program refined. With G₁ and G₂ the perfect crystals' ballistic conductances, the specific resistance is 1/G − (1/G₁ + 1/G₂)/2, a formula that takes the arriving electrons' directions to be randomised. 1 fΩ m² is 10⁻¹⁵ Ω m². Those sizes and methods are of the cell with 3.07 guests per nm². The clean boundary has the same cutoffs, in its own repeat.", "structure_found_by": "The clean boundary is flat, ordered and at 0 K. 692 trials on interatomic potentials, ranked by the learned potential PET-MAD, proposed its forms. r²SCAN relaxed the best in a periodic bicrystal, whose boundaries are about 12 Å apart, and this is the lowest that ended soundly, or the simplest that ties with it. It was then set between two perfect crystals at r²SCAN's lattice, which were held at the offset of that bicrystal's grains, and r²SCAN relaxed the 19 Å between them again, in a slab with about 7 Å or more of each. At 1.02 guests per nm², a learned potential proposed the guest's sites, r²SCAN relaxed 8 of them, and the lowest sound one was taken. Each denser cell starts from that site in a smaller repeat, with no new search, so it needn't be the lowest form at its coverage, and whether it would form wasn't calculated. Every cell was relaxed as a bicrystal with guests at one of its two boundaries, whose grains could part and slide, and then between perfect crystals as the clean one was. The guests are an ordered array, and not a random one. The dilute guest had no moment over 0.1 μB, so no cell has spin.", "tests": "On 15 ordered grain boundaries in 11 conductors, 25 Å of each crystal in the slab changed the resistance by at most 0.5%. Relaxing a region about 10 Å thicker around each of those boundaries changed its resistance by at most 2%. As a second code, SIESTA with TBtrans repeated 200 of our smaller ordered boundaries in PBEsol, on the same structures and by the same formula. Of those, 95 had a guest, and 183 were drawn at random. It gave no result on 2 more. Our DFT code's whole resistance differed from SIESTA's by a median 1.3%, and by at most 20%. In seven null tests, in which the guest was the host's own atom in a shaken supercell, the resistance came within 1.5% of the clean boundary's, and our margin for a real change is twice that. Without the refined run, what the guests add in the main method moved by a median 0.2% of the clean boundary's resistance, and by at most 3%, in 51 cells of 19 cases. A null test at copper's coherent twin was then 3.6% off, so without that run the margin is 7% at a boundary that reflects under a tenth.", "lab_check": "We found no usable measurement of what a known amount of an impurity adds to a boundary's resistance. On elemental metals' clean boundaries this method missed its lab check, as in earlier studies, since real polycrystals resisted up to several times as much.", "the_dilute_site": {"about": "In r²SCAN, PBEsol and RPBE, on r²SCAN's structures, scaled to each method's lattice, at a fixed length and at 0 K. A negative energy favours the boundary over the guest's lowest site in the bulk. In 20 tests, twice the area moved such an energy by about 0.04 eV on average (3 to 6% of the mean size), and by 0.2 eV at most. The lab check above isn't of these energies.", "sort": "in place of Cu", "distance_from_the_boundary's_plane_A": 0.0, "segregation_energy_eV": {"r²SCAN": -1.25, "PBEsol": -1.12, "RPBE": -1.04}}, "by_coverage": [{"guests_per_nm2": 1.02, "guests'_spacing_along_their_rows_and_between_those_A": [9.8, 10.0], "doubts": ["Some of these results are doubtful; see the notes after them."], "results": {"r²SCAN": {"specific_resistance_fOhm_m2": 0.288, "conductance_per_fOhm_m2": 0.8682, "perfect_crystal's_ballistic_conductance_per_fOhm_m2": 1.16, "percent_of_channels_reflected": 25.0, "program's_estimate_of_the_k_sum's_error_in_the_conductance_percent": 0.6}, "PBEsol": {"specific_resistance_fOhm_m2": 0.285, "conductance_per_fOhm_m2": 0.871, "perfect_crystal's_ballistic_conductance_per_fOhm_m2": 1.16, "percent_of_channels_reflected": 24.8, "program's_estimate_of_the_k_sum's_error_in_the_conductance_percent": 0.6}, "LAK": {"specific_resistance_fOhm_m2": 0.295, "conductance_per_fOhm_m2": 0.8621, "perfect_crystal's_ballistic_conductance_per_fOhm_m2": 1.16, "percent_of_channels_reflected": 25.4, "program's_estimate_of_the_k_sum's_error_in_the_conductance_percent": 0.7}}, "clean_boundary's_specific_resistance_fOhm_m2": {"r²SCAN": 0.141, "PBEsol": 0.141, "LAK": 0.146}, "added_resistance_fOhm_m2": {"r²SCAN": 0.146, "PBEsol": 0.144, "LAK": 0.148}, "added_as_percent_of_the_clean": {"r²SCAN": 104, "PBEsol": 102, "LAK": 101}, "agreement": "All 3 methods with a value have it raise the resistance, by 101% to 104%.", "in_r²SCAN": {"guest's_neighbours_within_1.25_times_its_shortest_bonds_A": {"Cu": [2.29, 2.32, 2.32, 2.33, 2.47, 2.87, 2.87]}, "widening_over_the_clean_boundary_A": 0.08, "grains'_slide_from_the_start_A": 0.0, "largest_change_in_a_distance_under_3.5_A_from_the_start_A": 0.04, "guest's_Bader_charge_e": -0.62}, "notes_on_the_results": {"doubts": ["In r²SCAN and PBEsol and LAK this cell or the clean one lacks the second, refined self-consistent run, so their difference is less sure."]}}, {"guests_per_nm2": 3.07, "guests'_spacing_along_their_rows_and_between_those_A": [5.7, 5.8], "doubts": ["Some of these results are doubtful; see the notes after them."], "results": {"r²SCAN": {"specific_resistance_fOhm_m2": 0.626, "conductance_per_fOhm_m2": 0.67, "perfect_crystal's_ballistic_conductance_per_fOhm_m2": 1.15, "percent_of_channels_reflected": 41.9, "program's_estimate_of_the_k_sum's_error_in_the_conductance_percent": 0.6}, "PBEsol": {"specific_resistance_fOhm_m2": 0.621, "conductance_per_fOhm_m2": 0.6733, "perfect_crystal's_ballistic_conductance_per_fOhm_m2": 1.16, "percent_of_channels_reflected": 41.8, "program's_estimate_of_the_k_sum's_error_in_the_conductance_percent": 0.5}, "LAK": {"specific_resistance_fOhm_m2": 0.636, "conductance_per_fOhm_m2": 0.6647, "perfect_crystal's_ballistic_conductance_per_fOhm_m2": 1.15, "percent_of_channels_reflected": 42.3, "program's_estimate_of_the_k_sum's_error_in_the_conductance_percent": 0.6}}, "clean_boundary's_specific_resistance_fOhm_m2": {"r²SCAN": 0.141, "PBEsol": 0.141, "LAK": 0.146}, "added_resistance_fOhm_m2": {"r²SCAN": 0.484, "PBEsol": 0.48, "LAK": 0.489}, "added_as_percent_of_the_clean": {"r²SCAN": 342, "PBEsol": 341, "LAK": 334}, "agreement": "All 3 methods with a value have it raise the resistance, by 334% to 342%.", "in_r²SCAN": {"guest's_neighbours_within_1.25_times_its_shortest_bonds_A": {"Cu": [2.29, 2.36, 2.36, 2.37, 2.53, 2.85, 2.86]}, "widening_over_the_clean_boundary_A": 0.23, "grains'_slide_from_the_start_A": 0.02, "largest_change_in_a_distance_under_3.5_A_from_the_start_A": 0.52, "guest's_Bader_charge_e": -0.62}, "notes_on_the_results": {"doubts": ["In r²SCAN and PBEsol and LAK this cell or the clean one lacks the second, refined self-consistent run, so their difference is less sure."]}}], "the_boundary": {"about": "In r²SCAN, for the clean boundary in the periodic bicrystal. A bond joins atoms within 3.05 Å. An atom is disturbed if its neighbours lie, as a root mean square, over a tenth of the shortest bond from their places in either grain.", "lattice_constants_A": [3.576, 3.576, 3.576], "energy_J_m2": 0.94, "excess_volume_A3_per_A2": 0.28, "repeat's_area_A2": 32.6, "the_boundary's_plane_is": "a mirror", "disturbed_atoms_per_nm2": 36.8, "net_bonds_missing_per_nm2": 24.5, "shortest_distances_A": {"bicrystal": {"Cu–Cu": 2.29}, "bulk": {"Cu–Cu": 2.53}}}, "structure_at_3.07_guests_per_nm2": {"guest's_place_among_the_atoms_between_counted_from_0": 27, "repeat_in_the_plane_A": [[6.1932, 0.0, 0.0], [2.0644, 5.2632, 0.0]], "lower_crystal": {"fills_the_heights_below_A": 2.948, "vectors_A": [[2.0644, 5.2632, 0.0], [-6.1932, 0.0, 0.0], [-2.0644, 1.417, 0.3506]], "atoms_A": [["Cu", 6.199, 4.551, 5.928]]}, "atoms_between_A": [["Cu", 2.068, 3.741, 3.121], ["Cu", 6.197, 5.158, 3.472], ["Cu", 2.069, 1.315, 3.822], ["Cu", 6.196, 2.731, 4.175], ["Cu", 4.131, 4.149, 4.52], ["Cu", 6.194, 0.302, 4.874], ["Cu", 4.133, 1.719, 5.23], ["Cu", 2.065, 3.138, 5.575], ["Cu", 6.192, 4.553, 5.93], ["Cu", 2.066, 0.708, 6.269], ["Cu", 6.197, 2.125, 6.632], ["Cu", 4.126, 3.545, 6.976], ["Cu", 2.055, 4.964, 7.327], ["Cu", 4.134, 1.122, 7.685], ["Cu", 2.072, 2.53, 8.019], ["Cu", 6.179, 3.924, 8.388], ["Cu", 2.037, 0.109, 8.711], ["Cu", 6.197, 1.504, 9.124], ["Cu", 4.14, 2.942, 9.476], ["Cu", 2.026, 4.338, 9.752], ["Cu", 4.069, 0.497, 10.051], ["Cu", 2.097, 1.965, 10.469], ["Cu", 6.166, 3.305, 10.873], ["Cu", 3.997, 4.799, 11.11], ["Cu", 4.227, 2.67, 12.308], ["Cu", 0.675, 1.37, 12.316], ["Cu", 2.04, 3.631, 12.325], ["Cl", 4.694, 0.426, 12.328], ["Cu", 3.988, 4.79, 13.535], ["Cu", 6.155, 3.296, 13.769], ["Cu", 2.084, 1.956, 14.177], ["Cu", 4.057, 0.487, 14.597], ["Cu", 2.016, 4.328, 14.895], ["Cu", 4.129, 2.933, 15.169], ["Cu", 6.185, 1.496, 15.523], ["Cu", 2.024, 0.1, 15.934], ["Cu", 6.167, 3.914, 16.257], ["Cu", 2.06, 2.52, 16.626], ["Cu", 4.122, 1.113, 16.961], ["Cu", 2.043, 4.954, 17.319], ["Cu", 4.113, 3.535, 17.669], ["Cu", 6.185, 2.115, 18.015], ["Cu", 2.054, 0.698, 18.377], ["Cu", 6.179, 4.544, 18.715], ["Cu", 2.052, 3.128, 19.071], ["Cu", 4.121, 1.71, 19.416], ["Cu", 6.181, 0.292, 19.772], ["Cu", 4.118, 4.139, 20.125], ["Cu", 6.183, 2.721, 20.471], ["Cu", 2.056, 1.305, 20.824], ["Cu", 6.183, 5.148, 21.173], ["Cu", 2.055, 3.731, 21.524]], "upper_crystal": {"fills_the_heights_above_A": 21.698, "vectors_A": [[-2.0644, -5.2632, 0.0], [6.1932, 0.0, 0.0], [2.0644, -1.417, 0.3506]], "atoms_A": [["Cu", 2.056, 0.694, 18.367]]}}, "run_times": ["r²SCAN relaxation between two leads, in our DFT code (92 atoms): 11 s on one H200.", "r²SCAN relaxation of a bicrystal and its third vector, in our DFT code, 2 runs (204 atoms): 11 to 23 s each on one H100.", "r²SCAN relaxation between two leads, in our DFT code, 2 runs (92 to 276 atoms): 15 to 27 s each on one H100.", "r²SCAN transmission in our DFT code, 2 runs (138 to 414 atoms): 86 to 488 s each on one H100.", "PBEsol transmission in our DFT code, 3 runs (138 to 414 atoms): 66 to 480 s each on one H100.", "LAK transmission in our DFT code, 2 runs (138 to 414 atoms): 96 to 680 s each on one H100.", "r²SCAN transmission in our DFT code (138 atoms): 2,221 s on 32 vCPUs (Intel Xeon).", "LAK transmission in our DFT code (138 atoms): 2,374 s on 32 vCPUs (AMD EPYC).", "r²SCAN relaxation of a bicrystal and its third vector, in our DFT code, 2 runs (68 atoms): 138 to 159 s each on 16 vCPUs (Intel Xeon)."]}